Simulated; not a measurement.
{"formula": "K2NaPbF8", "space_group": "P2/m", "property": "Bader charges", "method": {"name": "r²SCAN, with Bader's analysis of the density", "program": "our DFT code", "known_error": "In our tests on over 100 crystals, our DFT code's and VASP's mean charges of an element differed by 0.01 e in the median, and by about 0.3 e at most, in perchlorates, where our DFT code's match a calculation with all the electrons."}, "notes": ["Sites are numbered by element in the order of the structure's list, and are given only where an element's atoms differ by 0.05 e or more.", "A Bader charge is not an oxidation state: in a salt it's usually smaller, and in an alloy it also counts how the atoms share the space.", "Our own script averages the atoms' charges, and gives any maximum of the density on a bond between two like atoms of a non-metal or metalloid to those atoms.", "The values leave out spin–orbit coupling.", "The remaining notes are on the crystal's structure and ground state.", "Where the moments lie on non-metals, the gap in r²SCAN can be far narrower than a hybrid functional's.", "r²SCAN can choose the wrong magnetic order, or give one to a crystal that really has none."], "caution": "The crystal's structure or ground state is in some doubt; see the notes after the results.", "values": {"mean_charges_e": {"K": 0.9, "Na": 0.92, "Pb": 2.49, "F": -0.65}, "charges_of_unlike_sites_e": {"F1": -0.46, "F2": -0.71, "F3": -0.72}, "mean_basin_volumes_Å3": {"K": 18.6, "Na": 8.9, "Pb": 13.1, "F": 15.9}}, "structure": {"cell": {"a": 4.466, "b": 7.533, "c": 5.789, "beta": 96.04}, "sites": [["K", "2i", 0, 0.248, 0], ["Na", "1g", 0.5, 0, 0.5], ["Pb", "1h", 0.5, 0.5, 0.5], ["F", "2m", 0.0175, 0, 0.3332], ["F", "2n", 0.0838, 0.5, 0.2984], ["F", "4o", 0.4387, 0.2863, 0.7236]], "relaxed_in": "r²SCAN", "starting_structure": "a calculated one from the Alexandria database"}, "ground_state": {"method": "r²SCAN", "program": "our DFT code", "energy_above_hull_meV_per_atom": 52, "magnetic_order": "ferromagnetic", "kind_of_order_is_decided_in_this_method": false}, "notes_on_the_results": {"notes": ["The basins leave out 4% of the cell, where the density is under 0.001 electrons per bohr³.", "The remaining notes are on the crystal's structure and ground state.", "The magnetic order is undecided, since the lowest states are too close to rank with confidence.", "The gap depends on the order: in r²SCAN and on the same k-points, another state, with opposed spins and no net moment, has a gap that is 0.08 eV wider."]}, "run_times": {"this_property": ["Our DFT code, r²SCAN single point with Bader charges (12 atoms, 224 k-points, spin-polarised): 25 s on 16 vCPUs (Intel Xeon)."]}}